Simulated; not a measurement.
{"fragment": "H2O", "formula": "H2O", "face": "ε-TaN(10-11)", "about": "Part of a network of reactions for the thermal atomic layer deposition of TaN on itself. The slab was cut from the crystal at rev-vdW-DF2's lattice (a = 5.210, c = 2.913 Å), and is 9.2 Å thick, with its lowest 58% of atoms held and N outermost. In rev-vdW-DF2 it had the lowest surface energy of 12 endings with the film's own formula, of 4 low-index faces that aren't polar, each in its smallest cell. In rev-vdW-DF2's tests of this slab with Cl, CO and an adatom, a finer k-mesh than the energies' moved an energy of adsorption by up to 0.02 eV (0.7%), a wider cell (where the site was the same) by 0.006 eV (0.3%), and more held layers by 0.03 eV (1.1%), where the percentages are of those energies' mean size. Vibrations are taken on a rigid slab, so by the reduced mass the stretch of a bond to one of its N, other than H's, can be a quarter or more too low. The film is taken to be this form of the crystal, though it may grow in another, or be amorphous.", "method": "Plane-wave PAW DFT. rev-vdW-DF2 made the structures and vibrations, from starts that learned potentials proposed, and r²SCAN+rVV10, optB88-vdW and RPBE are single points on those structures. optB88-vdW is close kin to rev-vdW-DF2, so their agreement shows little, and RPBE has no dispersion, so it binds large fragments too weakly. A star marks what is adsorbed. Each fragment is alone in its cell on a clean face, where a film that grows is crowded and rough. Energies are electronic, with no zero-point energy unless they say so. The slab is Ta48N48, with its lowest 56 atoms held, in a cell of 1.12 nm² by 25 Å, with a dipole correction. Its k-mesh is 2×2 shifted for structures and 3×3 shifted for energies, which are extrapolated from a Gaussian smearing of 0.2 eV. Each energy had a search for lower electronic states. rev-vdW-DF2's also tested for a magnet, and the other methods have spin only where it found one. Free molecules and solids were relaxed in rev-vdW-DF2 too, in cells and meshes of their own, and each method has one cutoff for them and the slab. Atoms count as bonded within 1.22 times the sum of their covalent radii plus 0.1 Å, and hollows of different stacking aren't told apart. Wavenumbers are with the slab held still, so by the reduced mass the stretch of a bond to one of its atoms is too low, by up to about half where that atom is much the lighter.", "search": "The learned potential PET-MAD relaxed 32 starts, which were made by docking it at random sites. It then tried 16 changes to the lowest. Another learned potential relaxed 96 more starts. DFT relaxed 3 of the proposed structures.", "known_errors": ["Against 9 binding energies of H, O and small molecules on Ru, Rh and Ir, derived from measurements, the mean absolute error was 0.33 eV (29% of the mean size) in rev-vdW-DF2, 0.49 (43%) in r²SCAN+rVV10, 0.33 (29%) in optB88-vdW and 0.29 (25%) in RPBE. In rev-vdW-DF2, all of them were too strong. RPBE's error is mostly that of NH₃ and two alkanes, which it binds too weakly or not at all. In rev-vdW-DF2, 7 differences between them of over 0.2 eV (0.61 on average) were 25% off, and 100% had the right sign. So rev-vdW-DF2 missed our pass mark (0.2 eV and 25%, with differences under 50% off and 85% right in sign). Trends between faces are barely tested. No measured case had a halogen, a precursor or a large ligand, or was on Mo or a compound.", "A random 75 early fragments were searched again, about three times as hard and from another seed. In rev-vdW-DF2 that found a state over 0.1 eV lower (3% of a mean formation energy) in 6 of them, by at most 0.8 eV. The larger ones among them had had about 50 to 65 starts on PET-MAD, where later ones have 112."], "adsorption_energy_eV": {"reaction": "H2O(g) → H2O*", "rev-vdW-DF2": -1.29, "r²SCAN+rVV10": -1.46, "optB88-vdW": -1.31, "RPBE": -0.82, "range": "0.64 eV, 52% of their mean size (0.17 eV without RPBE)", "signs": "agree"}, "desorption": {"about": "Whole, by detailed balance with an ideal gas, assuming that every collision sticks with no barrier, on 15 sites a nm². It may react sooner. The adsorbate's atoms vibrate harmonically on a rigid slab, with imaginary modes and those under 50 cm⁻¹ raised to that, which understates the entropy of what is loosely bound.", "°C": [200, 300, 400], "rev-vdW-DF2_zero_point_change_on_adsorbing_eV": 0.09, "free_energy_of_adsorption_at_10_Pa_eV": {"rev-vdW-DF2": [-0.14, 0.09, 0.31], "r²SCAN+rVV10": [-0.31, -0.09, 0.14], "optB88-vdW": [-0.16, 0.07, 0.29], "RPBE": [0.33, 0.56, 0.78]}, "log10_rate_constant_per_s": {"rev-vdW-DF2": [2.8, 5.0, 6.5], "r²SCAN+rVV10": [1.0, 3.5, 5.2], "optB88-vdW": [2.6, 4.8, 6.4], "RPBE": [7.8, 9.1, 10.0], "range": [6.8, 5.6, 4.8], "range_without_RPBE": [1.8, 1.5, 1.3]}}, "in_rev-vdW-DF2": {"bonded": "O to 1 Ta", "bonds_to_the_slab_Å": {"O1–Ta(s)": [2.25]}, "own_bonds_Å": {"O1–H2": 0.98, "O1–H3": 0.99}, "bader_charge_e": 0.0, "bader_charges_e": {"O1": -1.19, "H2": 0.59, "H3": 0.61}, "work_function_eV": {"clean": 4.28, "with_it": 3.86}, "d_band_centre_of_the_bonded_atoms_when_clean_eV": 0.78, "largest_move_of_a_slab_atom_Å": 0.07, "wavenumbers_cm-1": "90 128 313 327 486 711 1537 3329 3629", "poses_and_their_eV_above_it_on_the_structures_mesh": [["O to 1 Ta", 0.0], ["O to 1 Ta", 0.07]], "structure_Å": "O1 0.00 0.00 1.43; H2 0.32 -0.82 1.86; H3 -0.97 -0.13 1.25; Ta(s) 1.03 0.51 -0.51"}, "run_times": ["a search for a fragment's poses with the learned potential PET-MAD (99 atoms): 210 s on 16 vCPUs (AMD EPYC).", "relaxations with a learned potential, and not DFT (99 atoms): 21 s on one shared H100.", "rev-vdW-DF2 relaxation of a slab, 4 runs (96 to 99 atoms): 72 to 229 s each on 16 vCPUs (AMD EPYC, Intel Xeon).", "rev-vdW-DF2 single point on a slab, with a search for lower electronic states, 3 runs (96 to 99 atoms): 51 to 1,265 s each on 16 vCPUs (Intel Xeon).", "r²SCAN+rVV10 single point on a slab, with a search for lower electronic states, 2 runs (96 to 99 atoms): 378 to 514 s each on 16 vCPUs (Intel Xeon).", "optB88-vdW single point on a slab, with a search for lower electronic states, 2 runs (96 to 99 atoms): 78 to 104 s each on 16 vCPUs (AMD EPYC).", "RPBE single point on a slab, with a search for lower electronic states, 2 runs (96 to 99 atoms): 153 to 155 s each on 16 vCPUs (Intel Xeon).", "rev-vdW-DF2 force constants of an adsorbate by finite differences in the DFT code (99 atoms): 332 s on 16 vCPUs (AMD EPYC)."]}